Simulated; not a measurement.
{"formula": "InSbS3", "space_group": "Pnma", "property": "self-trapping of a carrier as a small polaron", "of": {"carrier": "hole"}, "method": {"name": "r²SCAN+rVV10 supercell at one k-point, searched from several distortions in PBEsol, with the carrier's self-interaction avoided by taking its energy from an orbital of the distorted, neutral cell and its forces from a run with a twentieth of it, and corrected for the cell's size", "program": "VASP 6.6.1, with our DFT code for the permittivities, and pydefect 0.10.1 for the correction", "known_error": "In 34 cases in oxides and halides, of which only three were free holes, it agreed with measurement on whether a carrier traps itself."}, "notes": ["A starting distortion around a single atom was calculated for S and Sb, and for no other element.", "Only a few of the crystal's bonds and sites were distorted, so a trap elsewhere isn't ruled out.", "The values leave out spin–orbit coupling.", "The remaining notes are on the crystal's structure and ground state.", "The gap in r²SCAN+rVV10 is typically 20 to 30% too narrow, by our tests."], "caution": "Some of these results are doubtful; see the notes after them.", "structure": {"cell": {"a": 9.325, "b": 3.824, "c": 13.277}, "sites": [["In", "4c", 0.1526, 0.25, 0.0438], ["Sb", "4c", 0.0268, 0.25, 0.6505], ["S", "4c", 0.001, 0.25, 0.8833], ["S", "4c", 0.1587, 0.25, 0.484], ["S", "4c", 0.3094, 0.25, 0.2082]], "relaxed_in": "r²SCAN+rVV10", "starting_structure": "a calculated one from the Materials Project"}, "values": {"trapping_energy_eV": 0.0}, "ground_state": {"method": "r²SCAN+rVV10", "program": "our DFT code", "energy_above_hull_meV_per_atom": 0, "magnetic_order": "none"}, "notes_on_the_results": {"notes": ["The supercell has 60 atoms, and its images lie 10.1 Å apart. In that cell, at one mean-value k-point, away from Γ, VASP relaxed six starting distortions with PBEsol, and then with r²SCAN+rVV10 the lowest that stayed localised and the likeliest that didn't. In r²SCAN+rVV10, at that k-point, the undistorted cell's highest filled orbital is 81% on S, 13% on Sb and 6% on In, counting only what lies within spheres about the atoms.", "No self-trapped hole was found. Held on a pair of S that were 3.64 Å apart, it costs 0.03 eV more than a free hole at the valence-band top, and is on the verge of spreading out. So the trapping energy is given as 0, though that cost is within this method's error. A large polaron, wider than the cell, isn't ruled out.", "The remaining notes are on the crystal's structure and ground state.", "Learned potentials relaxed some other structures of this formula and put them higher, and DFT didn't calculate them, so one may still be lower."]}, "run_times": {"this_property": ["Our DFT code, r²SCAN single point, 2 runs (20 atoms): 11 s (20 k-points) and 27 s (84 k-points) on 4 vCPUs (AMD EPYC).", "Our DFT code, r²SCAN single point with band energies, 2 runs (20 atoms, 20 k-points): 8 s (bands at 24 k-points) and 14 s (bands at 67 k-points) on 16 vCPUs (AMD EPYC).", "Our DFT code, r²SCAN DFPT Γ-point phonons, permittivity and Born charges with their ground state (20 atoms, 36 k-points, further k-points of its own for the field's response): 95 s on 16 vCPUs (AMD EPYC).", "pydefect, finite-size charge corrections, 4 runs: 4 to 7 s each on 4 vCPUs, summing to 21 s."]}}